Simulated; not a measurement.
{"step": "NH3* + O* → NH2* + OH*", "face": "Ir(211)", "about": "Part of a network of reactions for the thermal atomic layer deposition of Ir on itself. The slab was cut from the crystal at rev-vdW-DF2's lattice (a = 3.859 Å), and is 8.5 Å thick, with its lowest 50% of atoms held. It has (111) terraces three atoms wide, between (100) steps. In rev-vdW-DF2's tests of this slab with Cl, CO and an adatom, a finer k-mesh than the energies' moved an energy of adsorption by up to 0.008 eV (0.4%), a wider cell (where the site was the same) by 0.009 eV (0.5%), and more held layers by 0.02 eV (1.2%), where the percentages are of those energies' mean size.", "method": "Plane-wave PAW DFT in our DFT code. rev-vdW-DF2 made the structures and vibrations, from starts that learned potentials proposed, and r²SCAN+rVV10, optB88-vdW and RPBE are single points on those structures. optB88-vdW is close kin to rev-vdW-DF2, so their agreement shows little, and RPBE has no dispersion, so it binds large fragments too weakly. A star marks what is adsorbed. Each fragment is alone in its cell on a clean face, where a film that grows is crowded and rough. Energies are electronic, with no zero-point energy unless they say so. The slab is Ir72, with its lowest 36 atoms held, in a cell of 1.09 nm² by 25 Å, with a dipole correction. Its k-mesh is 2×2 shifted for structures and 3×3 shifted for energies, which are extrapolated from a Gaussian smearing of 0.2 eV. Each energy had a search for lower electronic states. rev-vdW-DF2's also tested for a magnet, and the other methods have spin only where it found one. Wavenumbers are with the slab held still, so by the reduced mass the stretch of a bond to one of its atoms is too low, by up to about half where that atom is much the lighter. Reactants and products are each at their lowest found, and apart, from runs that aren't among those timed here. Atoms count as bonded within 1.22 times the sum of their covalent radii plus 0.1 Å, and hollows of different stacking aren't told apart.", "search": "The learned potential PET-MAD began 18 scans and 40 guesses with the bonds half made, and refined the lowest, which it also tried at 24 other places. Another learned potential climbed from 32 copies of the lowest tops. DFT tried 2 of the lowest paths, and a lower one may exist. Moves between sites and conformers are taken to be faster than the step. One calculator jumped between all these structures, which is the likely cause of any warning on its trajectory's energy.", "known_errors": ["Against 15 barriers of small molecules on Ru, Rh, Ir and NiAl, derived from measurements (three are those of functionals that match molecular beams, one of them RPBE), the mean absolute error was 0.41 eV (46% of the mean size) in rev-vdW-DF2, 0.50 (55%) in r²SCAN+rVV10, 0.35 (39%) in optB88-vdW and 0.16 (18%) in RPBE. On average rev-vdW-DF2 put the 7 from the gas 0.56 eV (77%) too low, the 5 splittings on the surface 0.29 eV (31%) too low and the 3 recombinations 0.28 eV (22%) too high. In rev-vdW-DF2, 29 differences between them of over 0.2 eV (0.87 on average) were 58% off, and 86% had the right sign. So rev-vdW-DF2 missed our pass mark (0.2 eV and 25%, with differences under 50% off and 85% right in sign). RPBE met it. Trends between faces are barely tested. No measured case had a halogen, a precursor or a large ligand, or was on Mo or a silicide.", "A random 162 steps were searched again on PET-MAD alone, about three times as hard and from another seed. In rev-vdW-DF2 its top was over 0.1 eV lower (about 14% of a typical barrier) in 24, and that much higher in 11. Only 10 of the lower ones were converged saddles that lead to the products, and those were at most 0.5 eV lower.", "As a test of the program alone, VASP made r²SCAN+rVV10 single points on the same structures for 1099 steps of smaller fragments without spin. Its barriers differed from our DFT code's by a mean 0.004 eV (0.6% of their mean size), and by at most 0.03."], "outcome": "The top is a saddle that was converged on DFT's forces, with a negative curvature along its mode. DFT relaxations from its two sides gave the structures before and after it. Those could stop at 0.05 eV/Å, so either may be a shelf and no true minimum.", "top_above_the_reactants_eV": {"rev-vdW-DF2": 0.82, "r²SCAN+rVV10": 0.89, "optB88-vdW": 0.82, "RPBE": 0.75, "range": "0.14 eV, 17% of their mean size (0.07 eV without RPBE)"}, "reaction_energy_eV": {"rev-vdW-DF2": -0.32, "r²SCAN+rVV10": -0.39, "optB88-vdW": -0.3, "RPBE": -0.26, "range": "0.13 eV, 41% of their mean size (0.09 eV without RPBE)", "signs": "agree"}, "rates": {"about": "By transition-state theory, at kT/h over the highest in free energy of the top and the two sides, with no tunnelling, diffusion or count of equivalent paths. Where two fragments meet, a constant is per site, and is to be multiplied by both coverages. The adsorbate's atoms vibrate harmonically on a rigid slab, with imaginary modes and those under 50 cm⁻¹ raised to that, which understates the entropy of what is loosely bound.", "°C": [200, 300, 400], "forward": {"rev-vdW-DF2_zero_point_change_to_the_top_eV": -0.13, "rev-vdW-DF2_prefactor_over_the_top_at_300_°C_per_s": "2.0e+12", "log10_rate_constant_per_s": {"rev-vdW-DF2": [5.0, 6.3, 7.2], "r²SCAN+rVV10": [4.2, 5.6, 6.6], "optB88-vdW": [4.9, 6.2, 7.1], "RPBE": [5.7, 6.9, 7.7], "range": [1.5, 1.3, 1.1], "range_without_RPBE": [0.8, 0.7, 0.6]}}, "backward": {"rev-vdW-DF2_zero_point_change_to_the_top_eV": -0.11, "rev-vdW-DF2_prefactor_over_the_top_at_300_°C_per_s": "1.0e+13", "log10_rate_constant_per_s": {"rev-vdW-DF2": [2.1, 4.0, 5.3], "r²SCAN+rVV10": [0.4, 2.6, 4.2], "optB88-vdW": [2.1, 4.0, 5.4], "RPBE": [3.4, 5.1, 6.3], "range": [3.0, 2.5, 2.1], "range_without_RPBE": [1.7, 1.4, 1.2]}}}, "in_rev-vdW-DF2": {"apart": {"NH3*": "N to 1 Ir", "O*": "O to 2 Ir", "NH2*": "N to 2 Ir", "OH*": "O to 2 Ir"}, "along_the_path": {"before": {"eV_against_the_top_on_the_structures_mesh": -0.38, "parting_N1–H2_Å": 1.04, "forming_H2–O5_Å": 1.83, "bonded": "N to 1 Ir; O to 1 Ir"}, "top": {"eV_against_the_top_on_the_structures_mesh": 0.0, "parting_N1–H2_Å": 1.47, "forming_H2–O5_Å": 1.09, "bonded": "N to 1 Ir; O to 1 Ir"}, "after": {"eV_against_the_top_on_the_structures_mesh": -0.01, "parting_N1–H2_Å": 1.7, "forming_H2–O5_Å": 1.02, "bonded": "N to 1 Ir; O to 1 Ir"}}, "at_the_top": {"bonds_to_the_slab_Å": {"N1–Ir(s)": [2.03], "O5–Ir(s)": [1.86]}, "own_bonds_Å": {"N1–H3": 1.03, "N1–H4": 1.02, "H2–O5": 1.09}, "bader_charge_e": -0.59, "bader_charges_e": {"N1": -1.01, "H2": 0.56, "H3": 0.37, "H4": 0.37, "O5": -0.88}, "work_function_eV": {"clean": 5.53, "with_it": 5.24}, "d_band_centre_of_the_bonded_atoms_when_clean_eV": -1.9, "largest_move_of_a_slab_atom_Å": 0.09, "wavenumbers_cm-1": "291i 65 115 198 342 500 658 762 780 1150 1180 1484 1540 3342 3431", "structure_Å": "N1 0.00 0.00 1.98; H2 1.13 -0.94 2.10; H3 0.32 0.97 2.13; H4 -0.75 -0.18 2.66; O5 1.90 -1.68 1.87; Ir(s) -0.50 -0.37 0.06; Ir(s) 1.67 -2.18 0.09"}}, "run_times": ["a search for a fragment's poses with the learned potential PET-MAD (76 atoms): 95 s on 16 vCPUs (AMD EPYC).", "a search for a step's saddles with the learned potential PET-MAD (77 atoms): 902 s on 16 vCPUs (AMD EPYC).", "rev-vdW-DF2 search for a saddle and its ends in our DFT code, with the learned potential PET-MAD choosing the steps (77 atoms): 513 s on 16 vCPUs (AMD EPYC).", "rev-vdW-DF2 relaxation of a slab in our DFT code (72 atoms): 37 s on 16 vCPUs (AMD EPYC).", "rev-vdW-DF2 single point on a slab in our DFT code, with a search for lower electronic states, 3 runs (72 to 77 atoms): 23 to 437 s each on 16 vCPUs (AMD EPYC, Intel Xeon).", "r²SCAN+rVV10 single point on a slab in our DFT code, with a search for lower electronic states, 2 runs (72 to 77 atoms): 120 to 191 s each on 16 vCPUs (AMD EPYC).", "optB88-vdW single point on a slab in our DFT code, with a search for lower electronic states, 2 runs (72 to 77 atoms): 48 to 60 s each on 16 vCPUs (AMD EPYC).", "RPBE single point on a slab in our DFT code, with a search for lower electronic states, 2 runs (72 to 77 atoms): 37 to 41 s each on 16 vCPUs (AMD EPYC).", "searches for saddles and their ends with a learned potential, and not DFT (77 atoms): 51 s on one shared H100.", "rev-vdW-DF2 force constants of an adsorbate by finite differences in our DFT code (77 atoms): 1,368 s on 16 vCPUs (Intel Xeon)."]}